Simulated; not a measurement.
{"formula": "Li2Al(CO3)(PO4)", "space_group": "P2_1/m", "property": "refractive index and optical absorption", "method": {"name": "r²SCAN by independent particles, moved to HSE06's gap, without excitons, local fields, phonons or spin–orbit coupling", "program": "dft", "known_error": "In our tests on 54 crystals with direct gaps over 1.2 eV, it missed the refractive index measured below the gap by 3% on average, while Abbe numbers were about a quarter too high, and absorption near the edge was often only half the measured."}, "notes": ["The onsets share the error of HSE06's gap. In our tests on 19 crystals other than halides to which it gave over 6 eV, HSE06 missed the measured gap, mostly an edge of absorption, by 0.65 eV on average, and was usually too narrow.", "Coordinates of k are in the reciprocal axes of the conventional cell.", "The remaining notes are on the crystal's structure and ground state.", "The gap in r²SCAN is typically 20 to 30% too narrow, by our tests."], "values": {"refractive_index_at_long_wavelengths": 1.56, "electronic_permittivity": 2.44, "refractive_index_at_589_nm": 1.57, "refractive_index_at_589_nm_by_polarisation": {"along b": 1.52, "nearly perpendicular to the bc plane": 1.59, "at 5° from c": 1.61}, "birefringence_at_long_wavelengths": 0.088, "birefringence_at_589_nm": 0.092, "abbe_number": 82, "onset_of_direct_absorption_at_1_per_μm_eV": 7.8, "onset_above_band_gap_eV": 0.06, "onset_of_direct_absorption_at_10_per_μm_eV": 8.71, "direct_absorption_at_589_nm_per_μm": 0, "efficiency_of_an_ideal_solar_cell_0.5_μm_thick_by_direct_absorption_percent": 0.0}, "structure": {"cell": {"a": 4.949, "b": 6.143, "c": 8.292, "beta": 94.32}, "sites": [["Li", "4f", 0.2216, 0.015, 0.2896], ["Al", "2e", 0.7912, 0.25, 0.1541], ["C", "2e", 0.7336, 0.25, 0.4373], ["P", "2e", 0.2719, 0.25, 0.925], ["O", "2e", 0.1417, 0.25, 0.0883], ["O", "2e", 0.536, 0.25, 0.3224], ["O", "2e", 0.582, 0.25, 0.9629], ["O", "2e", 0.6945, 0.25, 0.5846], ["O", "2e", 0.971, 0.25, 0.3805], ["O", "4f", 0.1821, 0.0505, 0.8259]], "relaxed_in": "r²SCAN", "starting_structure": "a calculated one from the Materials Project"}, "ground_state": {"method": "r²SCAN", "program": "dft", "energy_above_hull_meV_per_atom": 24, "magnetic_order": "none"}, "notes_on_the_results": {"notes": ["Every transition is moved up by 1.16 eV, which makes the least direct gap 7.79 eV, as in HSE06. The band gap in HSE06 is 7.74 eV, and without phonons nothing is absorbed between the two.", "The transition across r²SCAN's least direct gap, at the zone-boundary point k = (0.5, 0, −0.5), is forbidden or nearly so: its Kane energy 2|p|²/m is under 0.01 eV. The first transition at that point whose mean Kane energy is 1 eV or more lies 1.39 eV higher.", "Some polarisation reaches 1 per μm at 7.79 eV, and at 8.67 eV all of them do, a spread of 0.88 eV. The first polarisation lies at 26° from c and the last along b, 90° apart.", "Up to 15 eV, the mean ε₂, smoothed by 0.1 eV, has peaks of 2.6 at 9.1 eV and 2.5 at 13.3 eV."]}, "run_times": {"this_property": ["HSE06 single point with band energies (24 atoms, 24 k-points, bands at 5 k-points): 8 s on 16 vCPUs (AMD EPYC).", "r²SCAN single point with independent-particle optics (24 atoms, 72 k-points, 36-point k-mesh for the optics, 128 bands, k·p interpolation between the k-points): 98 s on 4 vCPUs (Intel Xeon).", "r²SCAN single point with independent-particle optics (24 atoms, 72 k-points, 1 k-point for the optics, 47 empty bands): 40 s on 4 vCPUs (Intel Xeon).", "Together these used 11 vCPU-minutes."]}}